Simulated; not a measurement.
{"formula": "Ba4AlNbO8", "space_group": "Cmmm", "property": "relaxed structure and formation energy", "method": {"name": "r²SCAN", "program": "dft", "known_error": "On oxides and halides in our tests, it missed measured formation enthalpies by 0.07 eV per atom and volumes by 1% on average. Its competing phases and elements may have used any of our builds. Put on one zero, their energies agreed within 0.13 meV per atom in nine of ten, but about one magnetic run in fifty ended in another state."}, "notes": ["A learned potential took the relaxation's first steps, and DFT finished it. No distortion of lower symmetry was looked for, except any that an order of spins or orbitals brings, so the crystal may be unstable against one.", "The hull is built from a list of measured and predicted phases of these elements, in the same method. Most of those were relaxed by a learned potential and then loosely by DFT, which in a few left the potential's cell as it was.", "In our tests the cohesive energies of 22 transition metals missed by 0.4 eV per atom on average, and a compound carries its elements' errors in proportion.", "A label such as Ba1 counts that element's sites, in the structure's order.", "The formation energy is relative to bcc Ba, fcc Al, bcc Nb and O₂ molecules.", "In a wide-gap oxide of Ti, V, Nb, Ta, Mo or W, the gap in r²SCAN is typically 0 to 15% below the measured edge of absorption, by our tests."], "caution": "Some of these results are doubtful; see the notes after them.", "structure": {"cell": {"a": 5.666, "b": 13.356, "c": 5.657}, "sites": [["Ba", "4i", 0, 0.3518, 0], ["Ba", "4j", 0, 0.1442, 0.5], ["Al", "2a", 0, 0, 0], ["Nb", "2c", 0.5, 0, 0.5], ["O", "4i", 0, 0.1443, 0], ["O", "4j", 0, 0.349, 0.5], ["O", "8o", 0.2504, 0, 0.2502]], "relaxed_in": "r²SCAN", "before_relaxation": {"source": "a calculated one, made by putting other elements into a structure from the Materials Project or the Crystallography Open Database and relaxing it with the learned potential PET-OMat", "space_group": "Cmmm", "cell": {"a": 5.746, "b": 13.5, "c": 5.731}, "sites": [["Ba", "4i", 0, 0.3526, 0], ["Ba", "4j", 0, 0.1435, 0.5], ["Al", "2a", 0, 0, 0], ["Nb", "2c", 0.5, 0, 0.5], ["O", "4i", 0, 0.1442, 0], ["O", "4j", 0, 0.3477, 0.5], ["O", "8o", 0.25, 0, 0.2494]]}}, "values": {"formation_energy_eV_per_atom": -3.127, "energy_above_hull_meV_per_atom": 20, "cohesive_energy_eV_per_atom": 6.05, "band_gap_eV": 3.12, "gap_is_direct": false, "least_direct_gap_eV": 3.13, "density_g_per_cm3": 6.18, "volume_Å3_per_atom": 15.29, "magnetic_order": "none", "dimensions_of_bonding": 3, "is_polar": false, "nearest_neighbours_Å": {"Al–O": 1.93, "Nb–O": 2.0, "Ba–O": 2.73}, "neighbours": {"Ba1 and Ba2": "9 O at 2.73 to 2.83 Å", "Al": "6 O (2 at 1.93 and 4 at 2.00 Å) [AlO₆ octahedron]", "Nb": "6 O (4 at 2.00 and 2 at 2.02 Å) [NbO₆ octahedron]", "O1": "1 Al at 1.93 Å and 5 Ba (1 at 2.77 and 4 at 2.83 Å)", "O2": "1 Nb at 2.02 Å and 5 Ba (1 at 2.73 and 4 at 2.83 Å)", "O3": "1 Nb at 2.00 Å, 1 Al at 2.00 Å (Nb–O–Al 180°) and 4 Ba (2 at 2.78 and 2 at 2.81 Å)"}, "shortest_distances_of_other_pairs_Å": {"Ba–Al": 3.42, "Ba–Nb": 3.43, "Ba–Ba": 3.85}, "lowest_mixture_of_other_formulas": [{"formula": "Ba6Nb2O11", "space_group": "P1", "share_of_atoms": 0.679, "formation_energy_eV_per_atom": -3.081, "structure_is_by_analogy": true}, {"formula": "Ba3Al4O9", "space_group": "P-1", "share_of_atoms": 0.229, "formation_energy_eV_per_atom": -3.273, "structure_is_by_analogy": true}, {"formula": "Ba4Al2O7", "space_group": "Cmce", "share_of_atoms": 0.093, "formation_energy_eV_per_atom": -3.105, "structure_is_from": "the Materials Project"}], "energy_above_that_mixture_meV_per_atom": 0}, "notes_on_the_results": {"notes": ["Through its 9 O, Ba1 shares faces with 5 Ba, 2 Al and 2 Nb, edges with 4 Ba, and corners with 8 Ba and 1 Al. Through its 9 O, Ba2 shares faces with 5 Ba, 2 Al and 2 Nb, edges with 4 Ba, and corners with 8 Ba and 1 Nb. Through its 6 O, Al shares faces with 8 Ba, and corners with 2 Ba and 4 Nb. Through its 6 O, Nb shares faces with 8 Ba, and corners with 2 Ba and 4 Al.", "The crystal lies 20 meV per atom above another structure of this formula, one built by analogy with a form of Sr₄AlNbO₈, in space group P2_1/c. That structure has a formation energy of −3.147 eV per atom and 16.5 Å³ per atom, and is listed with 56 atoms in its primitive cell. On its own mesh of k-points, that structure's gap is 3.5 eV in r²SCAN.", "No moments survive from a start with parallel spins.", "The band gap is indirect, from the zone-boundary point k = (0, 1, 0) to the zone-boundary point k = (0, 0, 0.5). The least direct gap lies at the zone-boundary point k = (0, 1, 0). Here k is in the reciprocal axes of the conventional cell."]}, "run_times": {"relaxation_and_ground_state": ["The learned potential PET-MAD, first guess at the structure, which DFT may not use (14 atoms): 10 s on 4 vCPUs (Intel Xeon).", "r²SCAN single point (14 atoms, 48 k-points, spin-polarised): 13 s on 4 vCPUs (Intel Xeon 6975P-C).", "r²SCAN single point (14 atoms, 200 k-points): 9 s on 16 vCPUs (AMD EPYC).", "r²SCAN relaxation (14 atoms, 48 k-points, 5 steps): 28 s on 4 vCPUs (AMD EPYC 7R13).", "r²SCAN single point with band energies (14 atoms, 48 k-points, bands at 58 k-points): 10 s on 16 vCPUs (AMD EPYC).", "r²SCAN single point with band energies (14 atoms, 48 k-points, bands at 12 k-points): 6 s on 4 vCPUs (AMD EPYC 9R45).", "Together these used 8.9 vCPU-minutes."]}}